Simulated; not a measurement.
{"formula": "K3CoBr5", "space_group": "I4/mcm", "property": "Bader charges", "method": {"name": "r²SCAN+U+rVV10 (U = 2.3 eV on Co), with Bader's analysis of the density", "program": "our DFT code", "known_error": "In our tests on over 100 crystals, our DFT code's and VASP's mean charges of an element differed by 0.01 e in the median, and by about 0.3 e at most, in perchlorates, where our DFT code's match a calculation with all the electrons."}, "notes": ["Sites are numbered by element in the order of the structure's list, and are given only where an element's atoms differ by 0.05 e or more.", "A Bader charge is not an oxidation state: in a salt it's usually smaller, and in an alloy it also counts how the atoms share the space.", "Our own script averages the atoms' charges, and gives any maximum of the density on a bond between two like atoms of a non-metal or metalloid to those atoms.", "The remaining notes are on the crystal's structure and ground state.", "In our tests on five chlorides and bromides, the gap in r²SCAN with a U was up to 1.5 eV too narrow.", "r²SCAN+U+rVV10 can choose the wrong magnetic order, or give one to a crystal that really has none."], "caution": "The crystal's structure or ground state is in some doubt; see the notes after the results.", "structure": {"cell": {"a": 8.715, "c": 14.709}, "sites": [["K", "4a", 0, 0, 0.25], ["K", "8h", 0.1559, 0.6559, 0], ["Co", "4b", 0, 0.5, 0.25], ["Br", "4c", 0, 0, 0], ["Br", "16l", 0.1524, 0.6524, 0.3516]], "relaxed_in": "r²SCAN+U+rVV10 (U = 2.3 eV on Co)", "starting_structure": "a calculated one from the Alexandria database"}, "values": {"mean_charges_e": {"K": 0.86, "Co": 1.07, "Br": -0.73}, "charges_of_unlike_sites_e": {"Br1": -0.83, "Br2": -0.7}, "mean_basin_volumes_Å3": {"K": 21.8, "Co": 13.6, "Br": 40.1}}, "ground_state": {"method": "r²SCAN+U+rVV10", "program": "our DFT code", "energy_above_hull_meV_per_atom": 5, "magnetic_order": "antiferromagnetic", "kind_of_order_is_decided_in_this_method": false}, "notes_on_the_results": {"notes": ["The remaining notes are on the crystal's structure and ground state.", "The magnetic order is undecided, since the lowest states are too close to rank with confidence.", "The gap depends on the order: in r²SCAN+U+rVV10 and on the same k-points, another state, with a net moment of 3.0 μB per formula unit, has a gap that is 0.10 eV narrower."]}, "run_times": {"this_property": ["Our DFT code, r²SCAN+U+rVV10 single point with Bader charges (18 atoms, 75 k-points, spin-polarised): 49 s on 16 vCPUs (Intel Xeon)."]}}